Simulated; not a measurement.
{"formula": "Ca3LaFe4O12", "space_group": "Pm", "property": "altermagnetism and spin splitting", "method": {"name": "r²SCAN+U (U = 2.5 eV on Fe)", "program": "dft", "known_error": "Its classing of a given order agreed with a second analysis for all 137 antiferromagnets in our tests, so it is as sure as the calculated order and structure."}, "notes": ["These values belong to the calculated collinear order, which may well not be the real one, and another order would have others.", "The remaining notes are on the crystal's structure and ground state.", "r²SCAN+U can choose the wrong magnetic order, or give one to a crystal that really has none."], "caution": "The crystal's structure or ground state is in some doubt; see the notes after the results.", "structure": {"cell": {"a": 5.378, "b": 7.658, "c": 5.4, "beta": 90.1}, "sites": [["Ca", "1a", 0, 0, 0], ["Ca", "1a", 0.4845, 0, 0.4948], ["Ca", "1b", 0.506, 0.5, 0.4247], ["La", "1b", 0.9928, 0.5, 0.9355], ["Fe", "2c", 0.4959, 0.2434, 0.9608], ["Fe", "2c", 0.9943, 0.2437, 0.4616], ["O", "1a", 0.5665, 0, 0.9382], ["O", "1a", 0.915, 0, 0.4478], ["O", "1b", 0.0652, 0.5, 0.461], ["O", "1b", 0.4414, 0.5, 0.9752], ["O", "2c", 0.2041, 0.2148, 0.743], ["O", "2c", 0.2707, 0.2122, 0.2457], ["O", "2c", 0.7179, 0.2914, 0.674], ["O", "2c", 0.7793, 0.281, 0.1831]], "relaxed_in": "r²SCAN+U (U = 2.5 eV on Fe)", "starting_structure": "a guess, made by putting other elements into another crystal's structure, and relaxing or resizing it with learned potentials"}, "values": {"is_altermagnet": false, "largest_spin_moment_within_a_sphere_μB": 3.7, "best_other_order_less_best_altermagnet_meV_per_magnetic_atom": -47}, "ground_state": {"method": "r²SCAN+U", "program": "dft", "energy_above_hull_meV_per_atom": 1, "magnetic_order": "antiferromagnetic", "kind_of_order_is_decided_in_this_method": false}, "notes_on_the_results": {"notes": ["In the calculated order, spins are opposed in all of the Fe1–Fe1 pairs at 3.73 Å and in all of the Fe2–Fe2 pairs at 3.73 Å. An element's sites are numbered as they come in the structure. The real crystal's pattern can be another.", "It isn't an altermagnet, since a translation takes one spin's atoms to the other's, which makes the two spins' bands the same at every k-point. Of the orders that were searched, the best altermagnet lies 47 meV per Fe higher.", "The remaining notes are on the crystal's structure and ground state.", "The magnetic order is undecided, since the lowest states are too close to rank with confidence.", "The crystal comes out as a metal with its U, which suits insulators: a U favours moments, and an order of charges or orbitals that would open a gap can be missed."]}}